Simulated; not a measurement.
{"formula": "SrP2", "space_group": "P2_1/c", "property": "dielectric response", "method": {"name": "r²SCAN perturbation theory, at 0 K", "program": "dft", "known_error": "In our tests against measurements, in r²SCAN, electronic permittivities of main-group and closed-shell compounds were typically 4% too high (65 crystals), and static ones under 20 were 4% off (85, mostly measured at room temperature)."}, "notes": ["In our tests on crystals that have gaps under 1.5 eV and no Pb or Bi, the electronic permittivity was up to 40% off.", "The indices and the reflectance, at normal incidence, hold well below the gap and above the vibrations, and the polarisability is by Clausius and Mossotti's relation. A single permittivity is a mean over directions, and the single index and the reflectance follow from the mean electronic permittivity. The principal indices are listed lowest first, and the birefringence is their spread.", "Tensors have x along a and y in the plane of a and b, and a Born tensor is that of the atom at its site's listed position, with a row for each direction of the field. An element's sites are numbered in the structure's order.", "The listed frequencies are harmonic, at Γ and transverse, with each degenerate set given once. Stability away from Γ wasn't calculated."], "caution": "Some of these results are doubtful; see the notes after them.", "structure": {"cell": {"a": 6.152, "b": 11.947, "c": 7.499, "beta": 126.8}, "sites": [["Sr", "2a", 0, 0, 0], ["Sr", "4e", 0.2907, 0.1667, 0.6869], ["P", "4e", 0.1609, 0.6932, 0.3326], ["P", "4e", 0.2912, 0.6319, 0.9345], ["P", "4e", 0.4309, 0.6017, 0.2831]], "relaxed_in": "r²SCAN", "starting_structure": "a calculated one from the Materials Project"}, "values": {"static_permittivity": 15.3, "electronic_permittivity": 8.49, "ionic_permittivity": 6.78, "refractive_index": 2.91, "principal_refractive_indices": [2.678, 2.87, 3.173], "birefringence": 0.494, "reflectance_below_the_gap": 0.239, "electronic_polarisability_Å3_per_formula_unit": 12.5, "static_permittivity_tensor": [[14.5, 0, -1.9], [0, 15.3, 0], [-1.9, 0, 15.9]], "electronic_permittivity_tensor": [[8.2, 0, -1.39], [0, 8.23, 0], [-1.39, 0, 9.03]], "born_charges_e": [{"site": "Sr1", "mean": 2.88, "tensor": [[2.79, -0.12, 0.04], [0.16, 3.11, 0.17], [0.32, -0.46, 2.74]]}, {"site": "Sr2", "mean": 2.49, "tensor": [[2.72, 0.03, 0.36], [-0.09, 2.1, 0.23], [0.12, 0.12, 2.64]]}, {"site": "P1", "mean": -1.24, "tensor": [[-1.29, -0.06, 0.13], [-0.38, -0.71, 0.45], [0.09, 0.08, -1.71]]}, {"site": "P2", "mean": -1.34, "tensor": [[-1.51, -0.17, -0.11], [0.17, -1.4, -0.51], [-0.18, -0.45, -1.1]]}, {"site": "P3", "mean": -1.36, "tensor": [[-1.32, -0.05, -0.39], [0.24, -1.55, 0.31], [-0.19, -0.21, -1.21]]}], "infrared_active_frequencies_cm-1": [54, 65, 75, 76, 82, 95, 96, 108, 114, 131, 131, 153, 162, 164, 172, 180, 191, 222, 223, 249, 259, 387, 389, 407, 417, 423, 428], "permittivity_that_each_adds": [0.19, 0.24, 0.33, 0.02, 0.55, 0.04, 0.01, 0.11, 0.14, 1.14, 1.1, 0.17, 0.28, 1.46, 0.58, 0.32, 0.0, 0.01, 0.04, 0.0, 0.01, 0.02, 0.0, 0.0, 0.01, 0.0, 0.0], "other_optical_frequencies_cm-1": [52, 68, 77, 82, 91, 100, 116, 128, 148, 154, 159, 161, 182, 191, 220, 222, 253, 259, 390, 392, 408, 419, 425, 428], "highest_polar_longitudinal_frequency_cm-1": 428}, "ground_state": {"method": "r²SCAN", "program": "dft", "energy_above_hull_meV_per_atom": 0, "magnetic_order": "none"}, "notes_on_the_results": {"notes": ["The k-mesh may be coarse for the vibrations. It wasn't refined further, since a small error in their forces would change the static permittivity by under 4%.", "The least direct gap is only 1.28 eV in r²SCAN, whose gaps are usually too narrow, so the electronic permittivity and the figures that follow from it may be too large. In our tests r²SCAN's ε∞ was 7% above measurement in GaAs, but 29% in Cu₂O, whose band edge has d states.", "Of the 6.78 that the ions add to the mean permittivity, 1.46 comes from the vibration at 164 cm⁻¹ (kinetic energy 59% P and 41% Sr), 1.14 from that at 131 cm⁻¹ (57% Sr and 43% P) and 1.10 from that at 131 cm⁻¹ (68% Sr and 32% P). The lowest vibration that adds 0.1 or more is at 54 cm⁻¹ (57% Sr and 43% P), and adds 0.19. The polar vibrations' mean frequency, weighted by what each adds and taken over inverse squares, is 114 cm⁻¹.", "The lowest optical vibration's kinetic energy is 76% Sr and 24% P, and the highest one's 100% P.", "The structure's symmetry forbids piezoelectricity.", "The remaining notes are on the crystal's structure and ground state.", "At its size, the gap in r²SCAN is typically 20 to 40% too narrow, by our tests, and can be under half the real one."]}, "run_times": {"this_property": ["r²SCAN DFPT Γ-point phonons, permittivity and Born charges with their ground state (18 atoms, 60 k-points, further k-points of its own for the field's response): 1.9 min on 16 vCPUs (AMD EPYC)."]}}